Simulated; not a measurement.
{"reaction": "ReCp(CO)2(thf) → ReCp(CO)(thf) + CO", "what": "Loss of CO from dicarbonyl(cyclopentadienyl)(tetrahydrofuran)rhenium as a neutral molecule, in the gas", "ligands": {"Cp": "cyclopentadienyl", "CO": "carbonyl", "thf": "tetrahydrofuran"}, "about": "Each species is calculated as one uncharged molecule in vacuum, in its lowest form found, whatever its form in a real solid, liquid or vapour. Molecules are chosen to fill series, and some have never been made.", "series": ["Loss of CO from ReCp(CO)2Z (Z neutral) as a neutral molecule, in the gas"], "method": {"program": "The DFT code, in Gaussian basis sets, with all electrons and scalar relativity (X2C).", "structures": "Shapes, conformers and spins were searched with the learned potential OrbMol-v2. The lowest few of each spin were then relaxed in PBE0-D3(BJ), which also gave the harmonic vibrations. That used x2c-TZVPPall on C and H, and the energies' basis on other atoms.", "energies": "Single points on those structures, each with a search for lower electronic states, in x2c-TZVPPall (quadruple zeta from K on) with added diffuse functions, and with no counterpoise correction. Open shells are unrestricted, and so is a singlet where that lowers it. Each species has the spin that is lowest in ωB97M-V, which is the main method. ωB97M(2) is a double hybrid. Its second-order term can fail badly for a partly filled d shell, above all in the first row.", "CCSD(T)": "On restricted Hartree–Fock orbitals, in x2c-TZVPPall, plus MP2's change on going to x2c-QZVPPall with added diffuse functions. Hf to Hg instead have cc-pwCVTZ-PP and cc-pwCVQZ-PP, with core potentials. The valence is correlated, with any shells just under it, and the rest is frozen. It isn't extrapolated to a complete basis.", "thermal_terms": "An ideal gas at 1 bar, of rigid rotors with PBE0-D3(BJ)'s unscaled harmonic vibrations. The entropy of modes under about 100 cm⁻¹ is damped by Grimme's formula. Only one conformer counts, so entropies and free energies of floppy molecules are rough. All the methods share these terms, and the spin–orbit shift.", "charges_and_bond_orders": "Intrinsic charges and spin populations come from the DFT code's own form of intrinsic atomic orbitals, and bond orders are Wiberg–Mayer indices in similar orbitals.", "spin_orbit_coupling": "Its shift is that of self-consistent two-component PBE0, in a triple-zeta basis with spin–orbit core potentials on heavy atoms. A light degenerate radical has its first-order lowering instead, and a free F, Cl or Br atom has its hydride's shift plus that lowering (an atom's from the DFT code's built-in PBE atom)."}, "check_against_measurements": "This reaction counts as unchecked, as the check had too few cases like it. On 25 measured binding enthalpies of neutral ligands (mostly CO on transition metals, and amines and ethers on group 13), ωB97M-V is off by a mean of 13 kJ/mol (12%), and misses the marks that were set beforehand.", "check_of_the_search": "Of 139 random reactions that were searched again, with 2.5 times the effort and other random starts, 0 of 263 species and 2 of 32 saddles came out over 4 kJ/mol lower. The largest fall in a barrier was 41 kJ/mol (13%). The reaction enthalpies moved by a mean of 0.1 kJ/mol (0.04%). That leaves out 1 whose repeat hadn't ended.", "products_less_reactants": {"enthalpy_at_298_K_kJ_per_mol": {"ωB97M-V": 241.8, "PBE0-D3(BJ)": 272.2, "r²SCAN-D4": 281.8, "ωB97M(2)": 249.9, "CCSD(T)": 236.8}, "agreement": "The 5 values agree on its sign. They span 45 kJ/mol, or 19% of ωB97M-V's.", "its_parts_kJ_per_mol": {"ωB97M-V electronic energy": 252.8, "spin–orbit shift": -2.8, "PBE0-D3(BJ) zero-point energy": -11.4, "heating to 298 K": 3.1}, "PBE0-D3(BJ)_entropy_at_298_K_J_per_mol_K": 157, "ωB97M-V_Gibbs_energy_at_1_bar_kJ_per_mol": {"298 K": 195, "500 K": 162, "700 K": 129}, "D3(BJ)_dispersion's_part_of_PBE0's_value_kJ_per_mol": 13.0}, "the_broken_bond_in_PBE0-D3(BJ)": {"ligand": "CO", "distances_Å": {"Re–C": 1.884}, "bond_order": 1.3, "relaxed_force_constant_N_per_m": 414, "ligand's_intrinsic_charge_e": -0.22, "ligand's_Bader_charge_e": -0.43, "electronic_energy_to_part_the_unrelaxed_fragments_kJ_per_mol": 356, "their_relaxation_afterwards_kJ_per_mol": {"the rest": -65, "the ligand": -8}}, "ceilings_on_the_rate": {"method": "A rough ceiling, as no path was searched: the equilibrium constant, times the rate at which the two products would rejoin if every collision of hard spheres 5 Å across did so, and at most kT/h. A barrier to rejoining, a change of spin or the need to line up makes the real rate lower, perhaps by powers of ten. It's the forward rate alone, in the high-pressure limit, so a small molecule at a reactor's pressure can be far slower, and a surface far faster. The rates aren't checked against measurements, and an error of 10 kJ/mol changes one 8-fold at 300 °C. The methods share their entropies, whose error can be tenfold too, and isn't in the spread.", "200 °C": {"log10_of_the_rate_per_s": {"ωB97M-V": -8.5, "PBE0-D3(BJ)": -11.9, "r²SCAN-D4": -12.9, "ωB97M(2)": -9.4, "CCSD(T)": -7.9}, "spread_across_methods_in_powers_of_ten": 5.0, "in_ωB97M-V": {"set_by": "the products' parting", "ΔH_kJ_per_mol": 241, "log10_of_the_prefactor_of_exp(−ΔH/RT)_per_s": 18.1}}, "300 °C": {"log10_of_the_rate_per_s": {"ωB97M-V": -3.8, "PBE0-D3(BJ)": -6.6, "r²SCAN-D4": -7.5, "ωB97M(2)": -4.6, "CCSD(T)": -3.4}, "spread_across_methods_in_powers_of_ten": 4.1, "in_ωB97M-V": {"set_by": "the products' parting", "ΔH_kJ_per_mol": 241, "log10_of_the_prefactor_of_exp(−ΔH/RT)_per_s": 18.1}}, "400 °C": {"log10_of_the_rate_per_s": {"ωB97M-V": -0.6, "PBE0-D3(BJ)": -2.9, "r²SCAN-D4": -3.7, "ωB97M(2)": -1.2, "CCSD(T)": -0.2}, "spread_across_methods_in_powers_of_ten": 3.5, "in_ωB97M-V": {"set_by": "the products' parting", "ΔH_kJ_per_mol": 240, "log10_of_the_prefactor_of_exp(−ΔH/RT)_per_s": 18.0}}}, "species": [{"species": "ReCp(CO)2(thf)", "name": "dicarbonyl(cyclopentadienyl)(tetrahydrofuran)rhenium", "formula": "C11H13O3Re", "spin": "singlet", "spins_tried": ["singlet", "triplet", "quintet"], "starts_relaxed": {"by the learned potential": 42, "by DFT, until clearly higher": 4}, "in_PBE0-D3(BJ)": {"bonds_to_the_centre": [{"ligand": "Cp", "count": 1, "binds": "by 5 of its 5 possible donor atoms", "distances_Å": {"Re–C": [2.209, 2.21, 2.3, 2.303, 2.32]}, "sum_of_those_bonds'_orders": 1.48, "ligand's_intrinsic_charge_e": -0.35}, {"ligand": "CO", "count": 2, "distances_Å": {"Re–C": 1.883}, "bond_order": 1.31, "relaxed_force_constant_N_per_m": 414, "ligand's_intrinsic_charge_e": -0.23}, {"ligand": "thf", "count": 1, "distances_Å": {"Re–O": 2.195}, "bond_order": 0.3, "relaxed_force_constant_N_per_m": 132, "ligand's_intrinsic_charge_e": 0.19}], "angles_degrees": {"C–Re–C": [89], "C–Re–Cp": [124, 125], "C–Re–O": [94], "Cp–Re–O": [122]}, "centre's_charge_e": {"intrinsic": 0.6, "Bader": 1.21}, "dipole_moment_D": 6.05, "highest_filled_level_eV": -5.37, "orbital_gap_eV": 4.79, "zero_point_energy_kJ_per_mol": 581.4, "entropy_at_298_K_J_per_mol_K": 524, "strongest_harmonic_infrared_bands_[cm⁻¹,km/mol]": [[806, 38], [947, 94], [1098, 32], [1968, 1192], [2028, 971]], "atoms_Å": "Re 0.000 0.000 0.000; C -0.504 -0.851 1.976; C 0.796 -1.297 1.602; C 1.666 -0.156 1.578; C 0.881 0.975 1.911; C -0.445 0.567 2.187; H -1.365 -1.479 2.136; H 1.087 -2.320 1.430; H 2.724 -0.164 1.370; H 1.235 1.995 1.938; H -1.255 1.202 2.507; C 0.667 -1.107 -1.369; O 1.100 -1.861 -2.138; C -1.739 -0.270 -0.672; O -2.828 -0.491 -1.003; C 0.039 3.427 -2.864; C 1.486 3.462 -2.333; C 1.631 2.142 -1.602; O 0.307 1.854 -1.135; C -0.568 2.182 -2.226; H 0.004 3.356 -3.950; H -0.503 4.326 -2.574; H 2.223 3.561 -3.128; H 1.621 4.295 -1.643; H 2.283 2.166 -0.731; H 1.951 1.330 -2.263; H -0.588 1.332 -2.913; H -1.561 2.319 -1.805"}}, {"species": "ReCp(CO)(thf)", "name": "carbonyl(cyclopentadienyl)(tetrahydrofuran)rhenium", "formula": "C10H13O2Re", "spin": "singlet", "spins_tried": ["singlet", "triplet", "quintet"], "starts_relaxed": {"by the learned potential": 72, "by DFT, until clearly higher": 6}, "in_PBE0-D3(BJ)": {"bonds_to_the_centre": [{"ligand": "Cp", "count": 1, "binds": "by 5 of its 5 possible donor atoms", "distances_Å": {"Re–C": [2.168, 2.171, 2.178, 2.259, 2.26]}, "sum_of_those_bonds'_orders": 2.11, "ligand's_intrinsic_charge_e": -0.33}, {"ligand": "CO", "count": 1, "distances_Å": {"Re–C": 1.869}, "bond_order": 1.43, "relaxed_force_constant_N_per_m": 409, "ligand's_intrinsic_charge_e": -0.28}, {"ligand": "thf", "count": 1, "distances_Å": {"Re–O": 2.092}, "bond_order": 0.38, "relaxed_force_constant_N_per_m": 165, "ligand's_intrinsic_charge_e": 0.22}], "angles_degrees": {"C–Re–Cp": [121], "C–Re–O": [99], "Cp–Re–O": [140]}, "centre's_charge_e": {"intrinsic": 0.39, "Bader": 0.94}, "dipole_moment_D": 7.6, "highest_filled_level_eV": -4.52, "orbital_gap_eV": 3.31, "zero_point_energy_kJ_per_mol": 556.6, "entropy_at_298_K_J_per_mol_K": 484, "strongest_harmonic_infrared_bands_[cm⁻¹,km/mol]": [[334, 28], [904, 152], [1074, 40], [1952, 1300], [3076, 45]], "atoms_Å": "Re 0.000 0.000 0.000; C 0.449 1.858 1.206; C 1.646 1.417 0.619; C 1.898 0.068 1.052; C 0.868 -0.276 1.979; C -0.079 0.791 2.017; H -0.021 2.818 1.053; H 2.265 1.977 -0.067; H 2.771 -0.521 0.823; H 0.782 -1.213 2.505; H -0.953 0.843 2.645; C -0.570 -1.778 0.087; O -0.840 -2.892 0.313; C -2.015 0.477 -3.878; C -0.953 1.568 -3.960; C -0.625 1.797 -2.502; O -0.774 0.498 -1.879; C -1.491 -0.406 -2.768; H -2.982 0.905 -3.605; H -2.137 -0.073 -4.810; H -0.073 1.207 -4.496; H -1.304 2.475 -4.449; H 0.392 2.131 -2.309; H -1.330 2.477 -2.020; H -0.774 -1.146 -3.122; H -2.255 -0.900 -2.175"}}, {"species": "CO", "name": "carbon monoxide", "formula": "CO", "smiles": "[C-]#[O+]", "spin": "singlet"}], "run_times": ["search over shapes, conformers and spins, with the learned potential OrbMol-v2, 3 runs (2 to 28 atoms): 11 to 615 s each on 4 vCPUs (AMD EPYC, Intel Xeon).", "PBE0-D3(BJ) relaxations and vibrations, in the DFT code, 2 runs (26 to 28 atoms): 1,746 to 1,945 s each on 16 vCPUs (AMD EPYC).", "single points in four functionals, with PBE0's charges and bond orders, in the DFT code, 2 runs (26 to 28 atoms): 325 to 967 s each on 16 vCPUs (AMD EPYC).", "PBE0-D3(BJ) relaxations and vibrations, in the DFT code (2 atoms): 6 s on 4 vCPUs (AMD EPYC).", "single points in four functionals, with PBE0's charges and bond orders, in the DFT code (2 atoms): 9 s on 4 vCPUs (AMD EPYC).", "PBE0 single points without and with spin–orbit coupling, in the DFT code (28 atoms): 37 s on 16 vCPUs (AMD EPYC).", "CCSD(T) in a triple-zeta basis, and MP2 in a quadruple-zeta one, in the DFT code, 2 runs (26 to 28 atoms): 75 to 103 s each on one H200.", "PBE0 single points without and with spin–orbit coupling, in the DFT code (26 atoms): 104 s on 8 vCPUs (AMD EPYC).", "PBE0 single points without and with spin–orbit coupling, in the DFT code (2 atoms): 3 s on 4 vCPUs (AMD EPYC).", "CCSD(T) in a triple-zeta basis, and MP2 in a quadruple-zeta one, in the DFT code (2 atoms): 3 s on 4 vCPUs (AMD EPYC).", "PBE0-D3(BJ) single points of the two unrelaxed fragments, in the DFT code (26 atoms): 229 s on 8 vCPUs (AMD EPYC)."]}